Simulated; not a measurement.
{"formula": "Mg3Se2S", "space_group": "Cc", "property": "point defect", "of": {"defect": "Se vacancy", "site": ["Se", "4a", 0.3811, 0.0839, 0.1337]}, "method": {"name": "HSE06 supercell at one k-point, with the atoms held where r²SCAN+rVV10 left them after a search in PBEsol, and corrected for its size", "program": "VASP 6.6.1, with our DFT code for the band gap and the permittivities, and pydefect 0.10.1 for the correction", "known_error": "Seven anion vacancies' levels were 0.5 eV from measured ones on average."}, "notes": ["The remaining notes are on the crystal's structure and ground state.", "The gap in r²SCAN+rVV10 is typically 20 to 30% too narrow, by our tests."], "caution": "Some of these results are doubtful; see the notes after them.", "values": {"host_band_gap_eV": 3.85, "stable_charges": [2, 0], "further_charges_may_be_stable": true, "transition_levels": [{"charges": "+2/0", "above_valence_band_eV": 2.09, "below_conduction_band_eV": 1.76}]}, "structure": {"cell": {"a": 7.143, "b": 12.379, "c": 7.138, "beta": 109.4}, "sites": [["Mg", "4a", 0, 0.0774, 0], ["Mg", "4a", 0.0032, 0.2436, 0.5133], ["Mg", "4a", 0.0176, 0.4162, 0.0138], ["Se", "4a", 0.3811, 0.0839, 0.1337], ["Se", "4a", 0.3824, 0.2525, 0.6336], ["S", "4a", 0.3818, 0.4186, 0.1342]], "relaxed_in": "r²SCAN+rVV10", "starting_structure": "a calculated one from the Alexandria database"}, "ground_state": {"method": "r²SCAN+rVV10", "program": "our DFT code", "energy_above_hull_meV_per_atom": 39, "magnetic_order": "none"}, "notes_on_the_results": {"notes": ["Charges from +2 to −2 were calculated, in a supercell of 48 atoms whose images lie 10.9 Å apart. There, at one mean-value k-point, away from Γ, VASP relaxed 14 defect structures with PBEsol, and then, with r²SCAN+rVV10, the best at each charge that the defect held. A relaxation stops, often at its first step in the second functional, once it is predicted to gain under 4 meV more in the first or 8 meV in the second, and that gain is counted. One that runs out of steps may have up to 50 meV left. The size correction (after Kumagai and Oba) uses a static permittivity of 6.5. Of two sites it is on the one that is lowest at a charge of +2, by 0.02 eV in PBEsol. Its other charges were started only there, and on another site its levels may differ.", "VASP then ran HSE06 on four of the defect's structures and on the perfect cell, with the atoms held. Those are the states that were stable in r²SCAN or might become so, and the hybrid hasn't tested any other charge. The valence-band top is the perfect cell's highest level, moved by r²SCAN's step from its k-point to the true top, and the gap of 3.8 eV is HSE06's by our DFT code.", "As the Fermi level rises through the gap, the defect's charge goes from +2 to 0. (+2/0) lies 2.09 eV above the valence-band top and 1.76 eV below the conduction-band bottom. It takes more than one electron at once, but there the charge +1 lies 0.07 eV higher, so near that a negative U isn't shown. No negative state was found to be stable in the gap (though the crossing (0/−1) lies only 0.01 eV inside the conduction band).", "Counting from the valence-band top, the study from r²SCAN+rVV10's energies, in the same gap, has (+2/+1) at 1.98 eV; (+1/0) at 2.04 eV; (0/−1) at 3.82 eV.", "At a charge of +2, its 4 nearest Mg (at first 2.56 Å away) move about 0.6 Å outwards. At a charge of 0, its 4 nearest Mg (at first 2.56 Å away) move about 0.3 Å inwards.", "HSE06 often makes so wide a gap too narrow, by a few tenths of an eV or, in the widest, by over 2 eV, so levels may lie further from one edge or both than is given, and one just inside the true gap may be missed."]}, "run_times": {"this_property": ["Our DFT code, r²SCAN single point (12 atoms, 36 k-points): 11 s on 4 vCPUs (Intel Xeon Platinum 8488C).", "Our DFT code, r²SCAN single point (12 atoms, 135 k-points): 3 s on one H100 GPU.", "Our DFT code, r²SCAN single point with band energies, 3 runs (12 atoms): from 11 s (36 k-points, bands at 13 k-points) to 34 s (36 k-points, bands at 78 k-points) on 4 vCPUs, summing to 62 s.", "Our DFT code, HSE06 single point with band energies (12 atoms, 3×3×3 k-mesh, bands at 3 k-points): 65 s on 16 vCPUs (AMD EPYC).", "Our DFT code, r²SCAN DFPT Γ-point phonons, permittivity and Born charges with their ground state (12 atoms, 36 k-points, further k-points of its own for the field's response): 52 s on 16 vCPUs (AMD EPYC).", "pydefect, finite-size charge corrections, 18 runs: 2 to 3 s each on 4 vCPUs, summing to 38 s.", "Its runs, timed or not, include those on the perfect crystal, and the semilocal search for the defect's structures."]}}